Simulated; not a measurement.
{"formula": "ZnS2O6Cl2", "space_group": "P-3", "property": "refractive index and optical absorption", "method": {"name": "r²SCAN+rVV10 by independent particles, moved to HSE06's gap, without excitons, local fields, phonons or spin–orbit coupling", "program": "dft", "known_error": "In our tests on 54 crystals with direct gaps over 1.2 eV, it missed the refractive index measured below the gap by 3% on average, while Abbe numbers were about a quarter too high, and absorption near the edge was often only half the measured."}, "notes": ["Local fields would lower the index and the absorption most for light polarised perpendicular to its layers. In our tests on four layered semiconductors, that index less the one within the layers was 0.2 to 0.6 too high, so a large birefringence may be half the real one, and a small one many times too small or of the wrong sign.", "The onsets share the error of HSE06's gap. In our tests on 19 crystals other than halides to which it gave over 6 eV, HSE06 missed the measured gap, mostly an edge of absorption, by 0.65 eV on average, and was usually too narrow.", "Coordinates of k are in the reciprocal axes of the conventional cell.", "The remaining notes are on the crystal's structure and ground state.", "The gap in r²SCAN+rVV10 is typically 20 to 30% too narrow, by our tests."], "values": {"refractive_index_at_long_wavelengths": 1.61, "electronic_permittivity": 2.58, "refractive_index_at_589_nm": 1.62, "refractive_index_at_589_nm_by_polarisation": {"across c": 1.58, "along c": 1.71}, "birefringence_at_long_wavelengths": 0.123, "birefringence_at_589_nm": 0.134, "abbe_number": 53, "onset_of_direct_absorption_at_1_per_μm_eV": 6.43, "onset_above_band_gap_eV": 0.29, "onset_of_direct_absorption_at_10_per_μm_eV": 6.91, "direct_absorption_at_589_nm_per_μm": 0, "efficiency_of_an_ideal_solar_cell_0.5_μm_thick_by_direct_absorption_percent": 0.0}, "structure": {"cell": {"a": 4.882, "c": 9.57}, "sites": [["Zn", "1a", 0, 0, 0], ["S", "2d", "1/3", "2/3", 0.166], ["Cl", "2d", "1/3", "2/3", 0.3777], ["O", "6g", 0.0586, 0.3668, 0.1278]], "relaxed_in": "r²SCAN+rVV10", "starting_structure": "a guess, made by putting other elements into another crystal's structure, and relaxing or resizing it with learned potentials"}, "ground_state": {"method": "r²SCAN+rVV10", "program": "dft", "energy_above_hull_meV_per_atom": 0, "magnetic_order": "none"}, "notes_on_the_results": {"notes": ["Every transition is moved up by 1.22 eV, which makes the least direct gap 6.29 eV, as in HSE06. The band gap in HSE06 is 6.14 eV, and without phonons nothing is absorbed between the two.", "The transition across r²SCAN+rVV10's least direct gap, at a point near k = (0.04, 0, 0.13), is weak: its Kane energy 2|p|²/m is 0.12 eV, as a mean over polarisations (0.18 across c and 0.00 along c). That is summed over the 2 transitions within about 0.03 eV of the lowest. The first transition at that point whose mean Kane energy is 1 eV or more lies 1.39 eV higher.", "Some polarisation reaches 1 per μm at 6.33 eV, and at 6.49 eV all of them do, a spread of 0.16 eV. By axis, it is first reached at 6.33 eV across c and 6.49 eV along c.", "Up to 13 eV, the mean ε₂, smoothed by 0.1 eV, has 5 peaks, of which the lowest in energy and the most prominent are 2.7 at 7.9 eV, 2.1 at 9.0 eV, 3.6 at 10.7 eV and 3.1 at 11.5 eV."]}, "run_times": {"this_property": ["HSE06 single point with band energies (11 atoms, 32 k-points, bands at 1 k-point): 13 s on 16 vCPUs (AMD EPYC).", "r²SCAN+rVV10 single point with independent-particle optics (11 atoms, 96 k-points, 77 bands, k·p interpolation between the k-points): 26 s on 4 vCPUs (AMD EPYC).", "r²SCAN+rVV10 single point with independent-particle optics (11 atoms, 96 k-points, 1 k-point for the optics, 24 empty bands): 16 s on 4 vCPUs (AMD EPYC).", "Together these used 6.3 vCPU-minutes."]}}